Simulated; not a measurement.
{"fragment": "CH3NCH2CH(CH3)O", "formula": "C4H9NO", "face": "θ-CuAl₂(101)", "about": "Part of a network of reactions for the thermal atomic layer deposition of CuAl2 on itself. The slab was cut from the crystal at rev-vdW-DF2's lattice (a = 6.044, c = 4.870 Å), and is 6.3 Å thick, with its lowest 42% of atoms held and Al and Cu outermost. In rev-vdW-DF2 its surface energy is 20% above that of the lowest face that was tried, (001), at chemical potentials midway between those of the film's equilibria with its two neighbouring solids. In rev-vdW-DF2's tests of this slab with Cl, CO and an adatom, a finer k-mesh than the energies' moved an energy of adsorption by up to 0.03 eV (2.5%), a wider cell (where the site was the same) by 0.01 eV (1.1%), and more held layers by 0.11 eV (10.4%), where the percentages are of those energies' mean size. By rev-vdW-DF2's static energies this ending would take up more Al even at the film's Al-poor limit, so a lone fragment here binds to a face that would probably be partly covered. The film is taken to be this form of the crystal, though it may grow in another, or be amorphous.", "method": "Plane-wave PAW DFT. rev-vdW-DF2 made the structures and vibrations, from starts that learned potentials proposed, and r²SCAN+rVV10, optB88-vdW and RPBE are single points on those structures. optB88-vdW is close kin to rev-vdW-DF2, so their agreement shows little, and RPBE has no dispersion, so it binds large fragments too weakly. A star marks what is adsorbed. Each fragment is alone in its cell on a clean face, where a film that grows is crowded and rough. Energies are electronic, with no zero-point energy unless they say so. The slab is Al48Cu24, with its lowest 30 atoms held, in a cell of 1.41 nm² by 25 Å, with a dipole correction. Its k-mesh is 2×2 shifted for structures and 3×3 shifted for energies, which are extrapolated from a Gaussian smearing of 0.2 eV. Each energy had a search for lower electronic states. rev-vdW-DF2's also tested for a magnet, and the other methods have spin only where it found one. Free molecules and solids were relaxed in rev-vdW-DF2 too, in cells and meshes of their own, and each method has one cutoff for them and the slab. Atoms count as bonded within 1.22 times the sum of their covalent radii plus 0.1 Å, and hollows of different stacking aren't told apart. Wavenumbers are with the slab held still, so by the reduced mass the stretch of a bond to one of its atoms is too low, by up to about half where that atom is much the lighter.", "search": "The learned potential PET-MAD relaxed 112 starts, which were made by docking it at random sites. It then tried 96 changes to the lowest. Another learned potential relaxed 144 more starts. DFT relaxed 5 of the proposed structures.", "known_errors": ["Against 9 binding energies of H, O and small molecules on Ru, Rh and Ir, derived from measurements, the mean absolute error was 0.33 eV (29% of the mean size) in rev-vdW-DF2, 0.49 (43%) in r²SCAN+rVV10, 0.33 (29%) in optB88-vdW and 0.29 (25%) in RPBE. In rev-vdW-DF2, all of them were too strong. RPBE's error is mostly that of NH₃ and two alkanes, which it binds too weakly or not at all. In rev-vdW-DF2, 7 differences between them of over 0.2 eV (0.61 on average) were 25% off, and 100% had the right sign. So rev-vdW-DF2 missed our pass mark (0.2 eV and 25%, with differences under 50% off and 85% right in sign). Trends between faces are barely tested. No measured case had a halogen, a precursor or a large ligand, or was on Mo or a compound.", "A random 75 early fragments were searched again, about three times as hard and from another seed. In rev-vdW-DF2 that found a state over 0.1 eV lower (3% of a mean formation energy) in 6 of them, by at most 0.8 eV. The larger ones among them had had about 50 to 65 starts on PET-MAD, where later ones have 112."], "first_starts_that_became_something_else_on_PET-MAD": {"CH3CH(O)CH2NCH2* + H*": 9, "CH3NCHCH(CH3)O* + H*": 8, "CH3NCH2* + CH3CHO*": 3, "CH3NCH2C(CH3)O* + H*": 2}, "formation_energy_eV": {"reaction": "4 CH4(g) + NH3(g) + H2O(g) → CH3NCH2CH(CH3)O* + 6 H2(g)", "rev-vdW-DF2": 1.78, "r²SCAN+rVV10": 2.06, "optB88-vdW": 1.55, "RPBE": 3.91, "range": "2.36 eV, 102% of their mean size (0.51 eV without RPBE)", "signs": "agree"}, "in_rev-vdW-DF2": {"bonded": "N to 1 Al and 1 Cu; O to 2 Al", "bonds_to_the_slab_Å": {"N5–Al(s)": [1.9], "N5–Cu(s)": [2.15], "O15–Al(s)": [1.9, 1.93]}, "own_bonds_Å": {"C1–N5": 1.47, "N5–C6": 1.48, "C6–C9": 1.55, "C9–C11": 1.52, "C9–O15": 1.46}, "bader_charge_e": -1.63, "bader_charges_e": {"C1": 0.33, "N5": -1.3, "C6": 0.3, "C9": 0.43, "C11": 0.02, "O15": -1.42}, "work_function_eV": {"clean": 4.6, "with_it": 3.98}, "d_band_centre_of_the_bonded_atoms_when_clean_eV": -3.3, "largest_move_of_a_slab_atom_Å": 0.35, "wavenumbers_cm-1": "70 102 109 141 172 213 235 256 263 327 357 442 469 505 672 778 843 889 916 1014 1035 1083 1103 1116 1154 1247 1273 1303 1327 1362 1395 1421 1424 1434 1439 1450 2891 2893 2906 2942 2947 2962 2977 3011 3014", "poses_and_their_eV_above_it_on_the_structures_mesh": [["N to 1 Al and 1 Cu; O to 2 Al", 0.0], ["N to 1 Al and 1 Cu; O to 2 Al", 0.1], ["N to 1 Al; O to 2 Al", 0.22], ["N to 2 Al; O to 2 Al", 0.26]], "structure_Å": "C1 0.00 0.00 2.26; H2 -0.61 0.60 2.96; H3 -0.69 -0.62 1.66; H4 0.64 -0.68 2.85; N5 0.82 0.84 1.37; C6 1.69 1.79 2.11; H7 1.84 1.45 3.15; H8 2.69 1.83 1.64; C9 1.12 3.23 2.10; H10 1.96 3.93 2.26; C11 0.00 3.50 3.09; H12 -0.86 2.85 2.90; H13 0.35 3.33 4.12; H14 -0.34 4.54 3.00; O15 0.63 3.45 0.74; Cu(s) 1.68 -0.37 -0.18; Al(s) 0.10 1.82 -0.08; Al(s) 0.64 4.93 -0.50"}, "run_times": ["a search for a fragment's poses with the learned potential PET-MAD (87 atoms): 724 s on 16 vCPUs (AMD EPYC).", "relaxations with a learned potential, and not DFT (87 atoms): 23 s on one shared H100.", "rev-vdW-DF2 relaxation of a slab, 6 runs (72 to 87 atoms): 53 to 479 s each on 16 vCPUs (AMD EPYC, Intel Xeon).", "rev-vdW-DF2 single point on a slab, with a search for lower electronic states, 3 runs (72 to 87 atoms): 18 to 829 s each on 16 vCPUs (AMD EPYC, Intel Xeon).", "r²SCAN+rVV10 single point on a slab, with a search for lower electronic states, 2 runs (72 to 87 atoms): 128 to 322 s each on 16 vCPUs (AMD EPYC, Intel Xeon).", "optB88-vdW single point on a slab, with a search for lower electronic states, 2 runs (72 to 87 atoms): 32 to 47 s each on 16 vCPUs (AMD EPYC, Intel Xeon).", "RPBE single point on a slab, with a search for lower electronic states, 2 runs (72 to 87 atoms): 27 to 40 s each on 16 vCPUs (AMD EPYC).", "rev-vdW-DF2 force constants of an adsorbate by finite differences in the DFT code, 3 runs (87 atoms): 415 to 711 s each on 16 vCPUs (AMD EPYC, Intel Xeon)."]}